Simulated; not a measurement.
{"formula": "Zr2V4Ga3C3", "space_group": "C2/c", "property": "Bader charges", "method": {"name": "r²SCAN, with Bader's analysis of the density", "program": "our DFT code", "known_error": "In our tests on over 100 crystals, our DFT code's and VASP's mean charges of an element differed by 0.01 e in the median, and by about 0.3 e at most, in perchlorates, where our DFT code's match a calculation with all the electrons."}, "notes": ["A Bader charge is not an oxidation state: in a salt it's usually smaller, and in an alloy it also counts how the atoms share the space.", "Our own script averages the atoms' charges, and gives any maximum of the density on a bond between two like atoms of a non-metal or metalloid to those atoms.", "Electrons between the atoms, as in an electride, count as an atom's unless the density has a maximum there."], "structure": {"cell": {"a": 9.092, "b": 5.238, "c": 13.434, "beta": 103.17}, "sites": [["Zr", "8f", 0.0414, 0.08, 0.8865], ["V", "8f", 0.1097, 0.4066, 0.0775], ["V", "8f", 0.2286, 0.422, 0.4225], ["Ga", "4e", 0, 0.4387, 0.25], ["Ga", "8f", 0.2397, 0.1543, 0.2521], ["C", "4c", 0.25, 0.25, 0], ["C", "8f", 0.0861, 0.2581, 0.5]], "relaxed_in": "r²SCAN", "starting_structure": "a calculated one from the Open Quantum Materials Database"}, "values": {"mean_charges_e": {"Zr": 1.61, "V": 1.19, "Ga": -0.79, "C": -1.86}, "mean_basin_volumes_Å3": {"Zr": 13.9, "V": 9.6, "Ga": 18.4, "C": 11.5}}, "ground_state": {"method": "r²SCAN", "program": "our DFT code", "energy_above_hull_meV_per_atom": 0, "magnetic_order": "none"}, "run_times": {"this_property": ["Our DFT code, r²SCAN single point with Bader charges (24 atoms, 300 k-points): 32 s on 16 vCPUs (AMD EPYC)."]}}